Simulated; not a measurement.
{"formula": "Zr4MnIr3", "space_group": "I4/mmm", "property": "magnetic ordering temperature, exchange couplings and magnons", "method": {"name": "r²SCAN linear response, with a classical Monte Carlo", "program": "The DFT code and UppASD 6.0.2"}, "notes": ["The spins are turned slightly, with all the electrons free to relax, and the energy is mapped on E = −Σ J e·e over pairs of unit vectors, so a positive J favours parallel spins.", "The Curie–Weiss temperature is much rougher than an ordering temperature, and can have the wrong sign where couplings compete.", "A coupling's neighbours are the number of such pairs that an atom of its first site has, on average.", "An element's sites are numbered as they come in the structure.", "The values leave out spin–orbit coupling.", "The remaining notes are on the crystal's structure and ground state.", "r²SCAN can give a metal moments that are too large, or that the real one lacks, and can choose the wrong order."], "structure": {"cell": {"a": 4.694, "c": 13.118}, "sites": [["Zr", "8g", 0, 0.5, 0.1256], ["Mn", "2a", 0, 0, 0], ["Ir", "2b", 0, 0, 0.5], ["Ir", "4e", 0, 0, 0.2339]], "relaxed_in": "r²SCAN", "starting_structure": "a calculated one from the Alexandria database"}, "values": {"curie_temperature_K": 389, "mean_field_temperature_K": 533, "curie_weiss_temperature_K": 533, "model_keeps_the_order": true, "magnon_bandwidth_meV": 152, "spin_wave_stiffness_meV_Å2": 403, "exchange_stiffness_pJ_per_m": 3.5, "mean_spins_with_what_they_induce_μB": {"Mn": 3.14}, "chief_couplings": [{"pair": "Mn–Mn", "distance_Å": 4.69, "neighbours": 4, "J_meV": 8.7}, {"pair": "Mn–Mn", "distance_Å": 6.64, "neighbours": 4, "J_meV": 22.9}, {"pair": "Mn–Mn", "distance_Å": 7.35, "neighbours": 8, "J_meV": 5.2}, {"pair": "Mn–Mn", "distance_Å": 9.9, "neighbours": 16, "J_meV": -1.4}, {"pair": "Mn–Mn", "distance_Å": 10.5, "neighbours": 8, "J_meV": -0.8}, {"pair": "Mn–Mn", "distance_Å": 13.12, "neighbours": 2, "J_meV": 3.9}]}, "ground_state": {"method": "r²SCAN", "program": "dft", "energy_above_hull_meV_per_atom": 114, "magnetic_order": "ferromagnetic"}, "notes_on_the_results": {"notes": ["In this calculation it is a metal. The moments on Zr (0.19 μB), Ir1 (0.28 μB) and Ir2 (0.11 μB) count as induced, and not as spins. Induced moments are by Hirshfeld's partitioning.", "All of one atom's couplings add up to: Mn +138 meV. The model fades them out between 12 and 24 Å, and each sum is of the faded ones, though the chief couplings are given whole.", "In the model this order is stable against every small turn, so no spiral, canting or other order lies lower.", "The magnons are from linear spin-wave theory without anisotropy. Their stiffness is the geometric mean of three principal values that run from 310 to 460 meV Å². The higher magnons would be broadened by the electrons' spin flips.", "The response is on a k-mesh of 864 points, with a smearing of 0.1 eV.", "A metal's distant couplings converge slowly. In our test on 142 metals of up to 16 atoms, by the force theorem, a k-mesh 1.5 times as fine, with the couplings faded out by 36 Å, changed the mean-field temperature by a median 1%. It changed those stiffnesses and magnon speeds that we would give as values by a median 3%, and one in ten by over 14%, and it reversed the order's stability against small turns in 9 of the metals."]}, "run_times": {"this_property": ["r²SCAN single point (8 atoms, 100 k-points, spin-polarised, light settings): 18 s on 4 vCPUs (Intel Xeon).", "r²SCAN single point with exchange couplings (8 atoms, 864 k-points, spin-polarised): 12 min on 8 vCPUs (Intel Xeon).", "UppASD, classical Heisenberg Monte Carlo temperature scan with the model's ground state and spin waves (1 spin and 213 couplings per cell, supercells of some thousands of spins): 3.5 min on 2 vCPUs (AMD EPYC).", "Together these used 1.7 vCPU-hours."]}}